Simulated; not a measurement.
{"material": "amorphous SiO₂/largely crystalline HfO₂ with an oxide layer of 75% W and 25% Rb", "family": "dipole layers between amorphous silica and largely crystalline hafnia", "design": {"dopant": "W", "codopant": "Rb", "share": 25}, "added_cations_1e14_per_cm2": {"Rb": 1.81, "W": 5.44}, "method": "Learned potentials made this structure. NEP89 quenched the two films, and PET-MAD relaxed them, and then, with every mass set to 25 u, melted the middle of the stack at 5000 K, held it at 3200 K for 4.5 ps, cooled it to 1400 K in 9 ps and then to 100 K, and relaxed it. r²SCAN at 500 eV (PAW, Γ point, dipole correction) then relaxed it for up to 12 steps, towards 0.12 eV/Å. Atoms tagged 0 stayed where the potentials put them, and those tagged 2 moved as one body. The undoped stacks' and crystalline oxides' values were calculated beforehand in the DFT code, with the same PAW files. A threshold shift is the vacuum step of a blank, which is the same stack with a layer of HfO₂, less this stack's.", "check_against_measurements": "This method missed its check: for six elements, differences between mean shifts were 0.32 V off, where 0.25 was allowed and predicting no change gives 0.44. That supports a large change's direction, and not its size. The other quantities are unchecked. No measured shift was compared for Rb. No measured shift was compared for W.", "limits": "There is no silicon channel, gate metal or fixed charge, and the layer was put at the interface by hand. The potentials have no explicit long-range electrostatics. PET-MAD's energies favour large dipoles more than r²SCAN's do, so it probably exaggerates differences between layers. The slab's free faces can set its gap. The melt's height is fixed by an assumed volume for each oxide, which the added thickness mostly repeats.", "note": "This is one small glass. Its step scatters from glass to glass by 0.6 to 1.2 V, depending on the layer, so only the mean of many is a prediction. A state's shares are as the DFT code divides it among the atoms, and another division would give other shares.", "zero_of_the_shifts": "The blank only adds HfO₂ to HfO₂, which should shift nothing, yet its vacuum step lies 0.26 ± 0.05 V from that of the stack with no layer, for an unknown cause. So the zero of these shifts is unsure by about that much, and those from the blank were mostly more negative than the measured ones.", "threshold_shift_of_all_cells_V": {"mean": -0.943, "standard_error": 0.091, "cells": 125, "mean_from_the_stack_with_no_layer": -0.665}, "r2SCAN": {"vacuum_step_hafnia_less_silica_eV": -0.804, "slab_gap_eV": 3.12, "highest_filled_state_shares": {"O": 0.95, "Si": 0.0, "Hf": 0.05, "W": 0.0, "Rb": 0.0}, "lowest_empty_state_shares": {"O": 0.39, "Si": 0.0, "Hf": 0.04, "W": 0.57, "Rb": 0.0}, "threshold_shift_V": -0.746, "largest_force_left_eV_per_angstrom": 0.545, "dopants": {"Rb": {"effective_coordination_number": 6.0, "oxygen_bond_angstrom": 2.928, "share_of_its_oxygens_on_Si": 0.14, "share_of_its_oxygens_on_Hf": 0.36}, "W": {"effective_coordination_number": 4.05, "oxygen_bond_angstrom": 1.798, "share_of_its_oxygens_on_Si": 0.09, "share_of_its_oxygens_on_Hf": 0.36}}, "Si_O_Si_bridges": 47, "oxygens_on_one_Si": 2, "O_O_bonds": 0}, "structure_from_the_learned_potentials": {"cell_angstrom": [10.5, 10.5, 31.0], "elements": "O O Si O O O O O O O Si O O O Si Si O O Si Si O O Si Si O O Si O Si Si O Si Si Si Si Si O Si Si O Si O Si O O O O O Si O O O O O O Si O O O O O O O Si O O Si O O O O O Hf O O Hf O O O O O Hf Hf Hf O Hf O O O O Hf O O O Hf O O Hf Hf O O O O O O O Hf O O O Hf Hf Hf O O O O O O O O Hf O O O Hf Hf Hf O Hf O Hf O O Hf O O O O Hf Hf Hf O O O O W O O O O O W O O W O O O O O W O W O O Rb O Rb O W", "tags": "010111010010110100001001011111000111000000000101000011110111110111111000211212212211112222212211112211211212211121122121221121121222211211221221111111111111111111111111111", "positions_angstrom": [[8.918, 8.432, 8.626], [3.613, 0.294, 12.694], [9.775, 1.052, 7.392], [8.014, 10.271, 10.36], [9.472, 8.177, 11.139], [5.688, 0.658, 11.287], [4.837, 8.443, 8.224], [9.674, 6.626, 13.219], [6.283, 1.078, 8.839], [0.777, 1.049, 6.805], [6.395, 7.873, 12.065], [5.702, 6.305, 5.795], [0.772, 10.48, 11.253], [4.742, 6.534, 10.167], [7.134, 6.383, 6.667], [0.726, 10.213, 12.895], [3.78, 4.45, 5.54], [2.109, 9.531, 5.68], [1.842, 8.138, 6.521], [5.511, 2.351, 8.194], [5.048, 8.74, 12.064], [2.535, 3.349, 7.494], [4.111, 5.93, 6.191], [7.863, 3.924, 10.611], [6.579, 3.515, 7.971], [9.891, 9.396, 13.378], [0.496, 1.25, 10.236], [3.857, 4.914, 11.966], [9.183, 8.097, 12.739], [8.359, 8.708, 10.094], [4.159, 5.885, 7.815], [8.142, 3.76, 7.693], [2.794, 3.078, 9.063], [0.564, 2.636, 12.745], [2.326, 4.536, 11.546], [10.058, 5.225, 12.519], [8.94, 2.442, 7.092], [2.239, 0.499, 6.378], [9.228, 8.556, 7.035], [8.087, 7.658, 6.266], [5.133, 6.892, 8.658], [8.111, 5.044, 6.668], [3.501, 2.99, 6.229], [4.367, 2.756, 9.263], [4.866, 2.257, 6.72], [10.412, 2.389, 11.26], [2.849, 6.98, 5.872], [6.317, 4.466, 10.737], [3.508, 9.333, 8.553], [3.264, 0.193, 7.659], [6.653, 6.576, 8.21], [2.259, 8.384, 8.09], [6.994, 7.928, 10.529], [1.029, 5.477, 11.826], [2.078, 3.178, 12.426], [4.447, 10.134, 11.49], [0.204, 7.961, 6.578], [2.359, 4.344, 9.946], [7.651, 2.325, 10.85], [5.985, 6.36, 12.457], [5.241, 9.792, 14.612], [0.593, 1.236, 13.543], [8.663, 4.085, 9.204], [6.942, 0.966, 10.331], [3.63, 9.807, 10.107], [8.78, 4.792, 11.617], [5.225, 5.51, 11.319], [1.875, 1.824, 9.588], [10.28, 3.881, 13.462], [9.102, 10.183, 6.783], [2.8, 1.732, 5.447], [9.939, 0.973, 9.012], [10.299, 8.042, 25.126], [10.07, 6.493, 15.817], [8.511, 5.214, 21.923], [6.798, 2.794, 25.129], [1.776, 7.881, 21.187], [1.551, 4.088, 25.501], [3.298, 1.319, 23.739], [4.005, 8.098, 18.965], [10.297, 9.294, 23.543], [3.299, 2.793, 25.127], [4.915, 1.182, 20.164], [10.371, 9.014, 21.36], [10.22, 2.398, 19.901], [8.515, 6.522, 20.26], [8.549, 1.649, 25.553], [3.298, 6.57, 23.741], [6.8, 6.569, 23.741], [8.547, 9.338, 25.501], [8.549, 5.457, 24.028], [8.592, 10.435, 21.924], [10.3, 6.572, 23.737], [1.548, 1.647, 25.551], [1.534, 1.294, 20.119], [7.111, 2.598, 19.538], [5.05, 10.447, 21.896], [10.268, 3.761, 21.448], [3.299, 8.043, 25.128], [5.048, 1.647, 25.552], [1.512, 10.413, 21.86], [1.475, 5.169, 21.815], [10.298, 1.32, 23.74], [1.725, 6.872, 17.936], [6.872, 7.752, 19.831], [5.049, 6.897, 25.553], [5.19, 6.482, 20.018], [6.798, 9.293, 23.544], [10.298, 4.044, 23.546], [6.816, 5.222, 19.947], [6.794, 9.084, 21.397], [8.613, 1.166, 20.341], [6.8, 8.042, 25.128], [10.098, 5.119, 19.97], [8.664, 6.478, 18.08], [5.044, 4.088, 25.501], [8.545, 4.089, 25.503], [5.16, 2.699, 21.49], [6.799, 1.32, 23.741], [5.114, 5.21, 21.87], [8.551, 6.897, 25.553], [5.048, 0.207, 24.028], [8.56, 7.967, 21.705], [1.545, 2.672, 21.629], [3.298, 4.043, 23.543], [3.308, 3.923, 21.367], [6.813, 3.892, 21.452], [1.547, 0.208, 24.025], [5.471, 3.249, 16.417], [5.048, 5.458, 24.028], [5.048, 9.337, 25.501], [8.547, 0.208, 24.028], [6.798, 4.042, 23.545], [8.472, 2.642, 21.725], [3.318, 9.126, 21.461], [1.547, 9.338, 25.499], [1.755, 9.581, 18.004], [4.967, 7.924, 21.478], [3.299, 9.292, 23.544], [10.299, 2.793, 25.129], [1.323, 6.212, 19.961], [1.548, 5.458, 24.028], [1.547, 6.897, 25.553], [10.244, 7.613, 19.862], [4.772, 5.452, 15.055], [1.396, 1.691, 17.977], [1.209, 3.349, 17.342], [3.12, 0.824, 15.41], [3.357, 5.56, 20.093], [1.66, 4.426, 18.642], [3.232, 8.486, 15.871], [5.211, 5.944, 17.797], [6.718, 2.389, 17.728], [9.994, 3.924, 16.809], [10.224, 10.407, 19.91], [2.784, 8.261, 17.637], [2.278, 3.593, 16.02], [3.274, 0.007, 20.007], [7.477, 4.117, 17.353], [7.928, 1.292, 17.175], [7.412, 5.857, 15.602], [8.95, 5.504, 16.657], [3.291, 2.506, 19.886], [5.816, 5.094, 16.365], [5.273, 1.367, 18.128], [1.864, 9.314, 13.59], [9.603, 9.267, 17.003], [7.6, 8.301, 13.052], [4.432, 2.785, 13.89], [6.827, 0.094, 20.035], [3.522, 9.931, 14.506]]}, "structure_after_r2SCAN": {"cell_angstrom": [10.5, 10.5, 31.0], "elements": "O O Si O O O O O O O Si O O O Si Si O O Si Si O O Si Si O O Si O Si Si O Si Si Si Si Si O Si Si O Si O Si O O O O O Si O O O O O O Si O O O O O O O Si O O Si O O O O O Hf O O Hf O O O O O Hf Hf Hf O Hf O O O O Hf O O O Hf O O Hf Hf O O O O O O O Hf O O O Hf Hf Hf O O O O O O O O Hf O O O Hf Hf Hf O Hf O Hf O O Hf O O O O Hf Hf Hf O O O O W O O O O O W O O W O O O O O W O W O O Rb O Rb O W", "tags": "010111010010110100001001011111000111000000000101000011110111110111111000211212212211112222212211112211211212211121122121221121121222211211221221111111111111111111111111111", "positions_angstrom": [[8.918, 8.432, 8.626], [3.518, 0.558, 12.453], [9.775, 1.052, 7.392], [8.076, 10.297, 10.342], [9.402, 8.094, 11.135], [5.748, 0.611, 11.263], [4.837, 8.443, 8.224], [9.642, 6.644, 13.305], [6.283, 1.078, 8.839], [0.777, 1.049, 6.805], [6.335, 7.963, 12.092], [5.702, 6.305, 5.795], [0.756, 10.535, 11.264], [4.731, 6.555, 10.164], [7.134, 6.383, 6.667], [0.711, 10.307, 12.916], [3.78, 4.45, 5.54], [2.109, 9.531, 5.68], [1.842, 8.138, 6.521], [5.511, 2.351, 8.194], [4.992, 8.843, 12.19], [2.535, 3.349, 7.494], [4.111, 5.93, 6.191], [7.861, 3.954, 10.616], [6.579, 3.515, 7.971], [9.951, 9.369, 13.309], [0.492, 1.286, 10.232], [3.83, 4.975, 11.98], [9.16, 8.105, 12.748], [8.331, 8.715, 10.093], [4.159, 5.885, 7.815], [8.142, 3.76, 7.693], [2.794, 3.078, 9.063], [0.513, 2.695, 12.724], [2.304, 4.558, 11.554], [10.038, 5.275, 12.534], [8.94, 2.442, 7.092], [2.239, 0.499, 6.378], [9.228, 8.556, 7.035], [8.087, 7.658, 6.266], [5.133, 6.892, 8.658], [8.111, 5.044, 6.668], [3.501, 2.99, 6.229], [4.367, 2.756, 9.263], [4.866, 2.257, 6.72], [10.42, 2.469, 11.211], [2.849, 6.98, 5.872], [6.321, 4.52, 10.748], [3.508, 9.333, 8.553], [3.264, 0.193, 7.659], [6.653, 6.576, 8.21], [2.259, 8.384, 8.09], [6.908, 8.034, 10.54], [1.016, 5.527, 11.841], [2.044, 3.233, 12.47], [4.437, 10.2, 11.465], [0.204, 7.961, 6.578], [2.354, 4.339, 9.959], [7.647, 2.355, 10.839], [5.932, 6.433, 12.466], [5.185, 10.755, 14.519], [0.408, 1.313, 13.524], [8.663, 4.085, 9.204], [6.977, 0.976, 10.323], [3.644, 9.789, 10.096], [8.774, 4.849, 11.608], [5.212, 5.546, 11.326], [1.878, 1.824, 9.571], [10.244, 3.934, 13.458], [9.102, 10.183, 6.783], [2.8, 1.732, 5.447], [9.939, 0.973, 9.012], [10.302, 10.029, 25.606], [10.009, 8.443, 16.114], [8.513, 7.203, 22.394], [6.802, 4.781, 25.608], [1.777, 9.894, 21.663], [1.555, 6.074, 25.98], [3.302, 3.306, 24.219], [4.266, 9.925, 19.063], [10.3, 11.28, 24.022], [3.302, 4.78, 25.606], [4.894, 3.153, 20.609], [10.354, 11.01, 21.853], [10.242, 4.387, 20.412], [8.524, 8.508, 20.731], [8.552, 3.635, 26.033], [3.302, 8.557, 24.221], [6.803, 8.556, 24.22], [8.55, 11.324, 25.98], [8.552, 7.444, 24.508], [8.617, 12.415, 22.382], [10.303, 8.558, 24.217], [1.551, 3.633, 26.031], [1.539, 3.283, 20.654], [7.166, 4.631, 20.039], [5.029, 12.437, 22.365], [10.268, 5.757, 21.937], [3.302, 10.03, 25.608], [5.051, 3.634, 26.032], [1.518, 12.422, 22.346], [1.497, 7.17, 22.291], [10.301, 3.307, 24.22], [1.674, 8.901, 18.469], [6.906, 9.748, 20.276], [5.052, 8.884, 26.032], [5.214, 8.457, 20.364], [6.801, 11.279, 24.024], [10.301, 6.031, 24.026], [6.833, 7.212, 20.401], [6.781, 11.061, 21.851], [8.626, 3.162, 20.817], [6.803, 10.029, 25.607], [10.111, 7.121, 20.458], [8.757, 8.458, 18.492], [5.048, 6.075, 25.981], [8.548, 6.076, 25.982], [5.171, 4.678, 21.924], [6.802, 3.307, 24.22], [5.122, 7.189, 22.339], [8.554, 8.883, 26.033], [5.052, 2.194, 24.507], [8.543, 9.95, 22.183], [1.56, 4.678, 22.139], [3.302, 6.03, 24.022], [3.332, 5.926, 21.844], [6.816, 5.886, 21.93], [1.55, 2.194, 24.505], [5.761, 5.017, 16.679], [5.052, 7.444, 24.508], [5.051, 11.324, 25.981], [8.55, 2.195, 24.507], [6.801, 6.029, 24.024], [8.479, 4.623, 22.213], [3.308, 11.133, 21.963], [1.55, 11.324, 25.978], [2.191, 11.544, 17.947], [4.921, 9.929, 21.794], [3.302, 11.278, 24.023], [10.302, 4.78, 25.608], [1.331, 8.222, 20.457], [1.551, 7.444, 24.508], [1.55, 8.884, 26.032], [10.238, 9.622, 20.357], [4.762, 7.187, 15.389], [1.342, 3.631, 18.486], [1.248, 5.306, 17.887], [2.895, 1.778, 14.913], [3.378, 7.573, 20.559], [1.666, 6.368, 19.202], [3.295, 9.716, 16.105], [5.205, 7.589, 18.158], [6.878, 4.338, 18.237], [10.106, 5.938, 17.209], [10.258, 12.383, 20.38], [2.93, 10.008, 17.863], [2.434, 5.484, 16.646], [3.267, 1.928, 20.422], [7.606, 6.035, 17.819], [8.105, 3.164, 17.886], [7.411, 7.742, 16.016], [8.978, 7.47, 17.072], [3.277, 4.468, 20.38], [5.85, 6.879, 16.67], [5.335, 3.441, 18.604], [1.947, 9.648, 13.694], [9.843, 11.181, 17.735], [7.581, 8.35, 13.05], [4.032, 4.186, 14.754], [6.826, 2.094, 20.53], [3.473, 10.753, 14.382]]}, "run_times": ["melt and quench of 2 cells with the learned potential PET-MAD, 64 runs (171 atoms): 2,789 to 5,677 s each on 4 vCPUs (AMD EPYC, Intel Xeon).", "r²SCAN relaxation, 128 runs (171 atoms): 146 to 1,477 s each on 16 vCPUs (AMD EPYC, Intel Xeon).", "HSE06 single point, 4 runs (171 atoms): 483 to 1,180 s each on 16 vCPUs (AMD EPYC, Intel Xeon)."]}